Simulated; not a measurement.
{"formula": "CoCrSe4", "space_group": "P2/m", "property": "magnetic ground state among collinear orders", "method": {"name": "r²SCAN+rVV10", "program": "dft", "known_error": "On metals of V to Ni other than oxides and halides in our tests, it told rightly whether a magnet has a net moment or is an antiferromagnet in 82 of 96, made strong magnets' net moments 14% too large on average, and gave moments to 13 of 22 that have no magnetic order. Its competing phases and elements may have used any of our builds. Put on one zero, their energies agreed within 0.13 meV per atom in nine of ten, but about one magnetic run in fifty ended in another state."}, "notes": ["The moments are spins alone, and a site's is that within a sphere whose radius is about 0.4 of its atom's shortest bond.", "A label such as Se1 counts that element's sites, in the structure's order.", "Moments that are too large can reverse the polarisation's sign, as they do in iron.", "In our tests, without rVV10, r²SCAN made most magnetic metals' net moments too large, a few by over half. A weak moment can be several times too large, and even a large one may not be real.", "Without a U, r²SCAN+rVV10 can turn an insulating sulfide or selenide with moments into a metal, as r²SCAN did GaV₄S₈ in our tests, though most such metals had no gap in HSE06 either."], "caution": "Some of these results are doubtful; see the notes after them.", "structure": {"cell": {"a": 5.473, "b": 3.491, "c": 5.982, "beta": 89.73}, "sites": [["Co", "1a", 0, 0, 0], ["Cr", "1f", 0, 0.5, 0.5], ["Se", "2m", 0.2572, 0, 0.6739], ["Se", "2n", 0.2408, 0.5, 0.1506]], "relaxed_in": "r²SCAN+rVV10", "starting_structure": "a calculated one from the Alexandria database"}, "values": {"magnetic_order": "ferromagnetic", "kind_of_order_is_decided_in_this_method": true, "net_moment_μB_per_formula_unit": 2.69, "magnetisation_T": 0.27, "site_moments_μB": {"Co": 0.32, "Cr": 2.62, "Se1": -0.1, "Se2": -0.08}, "spin_polarisation_at_fermi_level_percent": -7, "list_of_orders": [{"order": "parallel spins", "energy_meV_per_magnetic_atom": 0}, {"order": "spins opposed in none of the Cr–Cr pairs at 3.49 Å, all at 5.48 Å and none at 5.98 Å", "energy_meV_per_magnetic_atom": 8.8}, {"order": "spins opposed in none of the Cr–Cr pairs at 3.49 Å, none at 5.48 Å and all at 5.98 Å", "energy_meV_per_magnetic_atom": 18.8}, {"order": "spins opposed in all of the Cr–Cr pairs at 3.49 Å, none at 5.48 Å and none at 5.98 Å", "energy_meV_per_magnetic_atom": 18.9}]}, "ground_state": {"method": "r²SCAN+rVV10", "program": "dft", "energy_above_hull_meV_per_atom": 82}, "notes_on_the_results": {"notes": ["By their coarse meshes of k-points, the list's energies can be several meV off.", "The polarisation is averaged over about 0.1 eV, and is negative since it favours the minority spin.", "This is the lowest state found from 18 collinear starts. The list's distances and energies, per Cr, are from rougher runs with fewer k-points, on the structure relaxed from parallel spins. With the two compared states relaxed and with the full k-points, the best other state lies 7.7 meV per Cr higher. The list leaves out further states, from +22 up."]}}